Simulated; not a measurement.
{"formula": "Li4CuNi3O8", "space_group": "C2/m", "property": "relaxed structure and formation energy", "method": {"name": "r²SCAN+U (U = 3 eV on Cu and 2.4 eV on Ni)", "program": "dft", "known_error": "On oxides, oxysalts and halides of mono- and divalent Cu in our tests, each left out of the fit of its elements' energies, it missed measured formation enthalpies by 0.02 eV per atom on average. Its competing phases and elements may have used any of our builds. Put on one zero, their energies agreed within 0.13 meV per atom in nine of ten, but about one magnetic run in fifty ended in another state."}, "notes": ["A learned potential took the relaxation's first steps, and DFT finished it. No distortion of lower symmetry was looked for, except any that an order of spins or orbitals brings, so the crystal may be unstable against one.", "The hull is built from a list of measured and predicted phases of these elements, in the same method. Most of those were relaxed by a learned potential and then loosely by DFT, which in a few left the potential's cell as it was.", "The energies of the metals with a U, and of O₂, F₂ and Cl₂, each have a shift that is fitted to measured formation enthalpies.", "A label such as Li1 counts that element's sites, in the structure's order.", "The formation energy is relative to bcc Li, Cu's fitted energy, Ni's fitted energy and O₂'s fitted energy.", "Our list of phases has no other structure of this formula, so none was compared.", "The relaxed crystal is itself among the listed phases, one from the Materials Project.", "In our tests on oxides, the gap in r²SCAN with a U missed measured ones by 0.5 eV on average, and was about as often too wide as too narrow.", "r²SCAN+U can choose the wrong magnetic order, or give one to a crystal that really has none."], "caution": "Some of these results are doubtful; see the notes after them.", "structure": {"cell": {"a": 10.363, "b": 5.507, "c": 5.653, "beta": 122.24}, "sites": [["Li", "2a", 0, 0, 0], ["Li", "2b", 0, 0.5, 0], ["Li", "4f", 0.25, 0.25, 0.5], ["Cu", "2c", 0, 0, 0.5], ["Ni", "2d", 0, 0.5, 0.5], ["Ni", "4e", 0.25, 0.25, 0], ["O", "4i", 0.2544, 0, 0.2356], ["O", "4i", 0.2733, 0, 0.7995], ["O", "8j", 0.0044, 0.2447, 0.7276]], "relaxed_in": "r²SCAN+U (U = 3 eV on Cu and 2.4 eV on Ni)", "before_relaxation": {"source": "a calculated one from the Materials Project", "space_group": "C2/m", "cell": {"a": 10.516, "b": 5.574, "c": 5.726, "beta": 122.21}, "sites": [["Li", "2a", 0, 0, 0], ["Li", "2b", 0, 0.5, 0], ["Li", "4f", 0.25, 0.25, 0.5], ["Cu", "2c", 0, 0, 0.5], ["Ni", "2d", 0, 0.5, 0.5], ["Ni", "4e", 0.25, 0.25, 0], ["O", "4i", 0.2531, 0, 0.2329], ["O", "4i", 0.2739, 0, 0.8003], ["O", "8j", 0.0035, 0.245, 0.7265]]}}, "values": {"formation_energy_eV_per_atom": -1.422, "energy_above_hull_meV_per_atom": 37, "band_gap_eV": 0.52, "density_g_per_cm3": 4.81, "volume_Å3_per_atom": 8.53, "magnetic_order": "ferrimagnetic", "kind_of_order_is_decided_in_this_method": true, "net_moment_μB_per_formula_unit": 1.0, "dimensions_of_bonding": 3, "is_polar": false, "nearest_neighbours_Å": {"Cu–O": 1.85, "Ni–O": 1.88, "Li–O": 1.99}, "neighbours": {"Li1 and Li3": "6 O at 2.05 to 2.23 Å [LiO₆ octahedron, angles 81 to 99°]", "Li2": "6 O (2 at 1.99 and 4 at 2.10 Å) [LiO₆ octahedron, angles 84 to 96°]", "Cu": "6 O (4 at 1.85 and 2 at 2.40 Å)", "Ni1 and Ni2": "6 O (4 at 1.88 to 1.90 and 2 at 2.16 Å) [NiO₆ octahedron, uneven bonds, angles 84 to 96°]", "O1": "3 Ni (2 at 1.90 and 1 at 2.16 Å) and 3 Li (2 at 2.05 and 1 at 2.23 Å)", "O2": "2 Ni at 1.88 Å, 3 Li (1 at 1.99 and 2 at 2.09 Å) and 1 Cu at 2.40 Å", "O3": "1 Cu at 1.85 Å, 2 Ni at 1.89 and 2.16 Å and 3 Li (1 at 2.07, 1 at 2.10 and 1 at 2.23 Å)"}, "shortest_distances_of_other_pairs_Å": {"Li–Li": 2.75, "Cu–Ni": 2.75, "Ni–Ni": 2.75, "Li–Cu": 2.83, "Li–Ni": 2.83}, "lowest_mixture_of_other_formulas": [{"formula": "Li2NiO3", "space_group": "C2/m", "share_of_atoms": 0.75, "formation_energy_eV_per_atom": -1.604, "structure_is_from": "the Materials Project"}, {"formula": "CuO", "space_group": "C2/c", "share_of_atoms": 0.125, "formation_energy_eV_per_atom": -0.813, "structure_is_from": "the Materials Project"}, {"formula": "NiO", "space_group": "Fm-3m", "share_of_atoms": 0.125, "formation_energy_eV_per_atom": -1.234, "structure_is_from": "the Materials Project"}], "energy_above_that_mixture_meV_per_atom": 37}, "notes_on_the_results": {"notes": ["Through their 6 O, Li1 and Li3 each share edges with 6 Li, 2 Cu and 4 Ni, and corners with 6 Ni. Through its 6 O, Li2 shares edges with 6 Li and 6 Ni, and corners with 6 Cu. Through its 6 O, Cu shares edges with 6 Li and 6 Ni, and corners with 6 Li. Through its 6 O, each Ni shares edges with 6 Li, 2 Cu and 4 Ni, and corners with 6 Li.", "Occupations of the d shells' natural orbitals, out of 1 for each spin, with U = 3 eV on Cu and 2.4 eV on Ni: Cu, majority 1.00 × 3, 0.98, 0.62 and minority 1.00 × 3, 0.99, 0.61; Ni1, majority 1.00 × 3, 0.99, 0.58 and minority 1.00 × 3, 0.35, 0.24; Ni2, majority 1.00 × 3, 0.99, 0.59 and minority 1.00 × 3, 0.37, 0.22.", "The electrons with a U may settle in several states, and this is the lowest that a search found in this cell.", "Whether the band gap is direct is left open, since the calculated cell is nearly 4 copies of a smaller one, whose bands it folds together."]}, "run_times": {"relaxation_and_ground_state": ["r²SCAN+U single point, 8 runs (16 atoms): from 14 s (48 k-points, spin-polarised, light settings) to 28 s (4×4×4 k-mesh, spin-polarised) on 4 vCPUs (Intel Xeon), summing to 2.8 min.", "r²SCAN+U single point, 14 runs (spin-polarised): from 6 s (16 atoms, 135 k-points, light settings) to 48 s (32 atoms, 192 k-points) on 16 vCPUs (Intel Xeon), summing to 5.3 min.", "r²SCAN+U search for the lowest filling of the orbitals, 3 runs (16 atoms, 16 k-points, spin-polarised, light settings): 17 to 37 s each on 4 vCPUs (Intel Xeon), summing to 78 s.", "r²SCAN+U relaxation (16 atoms, 135 k-points, spin-polarised, 6 steps): 20 s on 16 vCPUs (Intel Xeon).", "r²SCAN+U single point with band energies, 3 runs (16 atoms, 384 k-points, spin-polarised): from 36 s (bands at 11 k-points) to 40 s (bands at 45 k-points) on 16 vCPUs (Intel Xeon), summing to 1.9 min.", "Together these used 2.3 vCPU-hours."]}}